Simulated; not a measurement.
{"formula": "CaMg4Sn3", "space_group": "P4/mmm", "property": "electric field gradients and quadrupole couplings", "method": {"name": "r²SCAN", "program": "dft", "known_error": "In our tests on 74 crystals, 83 quadrupole couplings of various elements lay typically 10% from the measured ones, and within 25% four times in five, though small ones can be far off."}, "notes": ["The gradients are for atoms at rest. Vzz is the tensor's principal value of largest size. A coupling is the size of eQVzz/h, for the isotope's tabulated quadrupole moment Q (Stone, IAEA, INDC(NDS)-0833, 2021). A site's number counts its element's sites in the structure's order.", "Spin–orbit coupling is left out, which can move the gradients at and beside Sn. In our tests it moved some heavy elements' by next to nothing, and Bi's in Bi₂Se₃ by over half."], "caution": "Some of these results are doubtful; see the notes after them.", "structure": {"cell": {"a": 4.726, "c": 9.508}, "sites": [["Ca", "1a", 0, 0, 0], ["Mg", "4i", 0, 0.5, 0.3193], ["Sn", "1b", 0, 0, 0.5], ["Sn", "2h", 0.5, 0.5, 0.1481]], "relaxed_in": "r²SCAN", "starting_structure": "a calculated one from the Open Quantum Materials Database"}, "values": {"sites": {"Ca": {"Vzz_1e21_V_per_m2": 0.4, "asymmetry": 0.0, "isotope": "43Ca", "quadrupole_coupling_size_MHz": 0.391, "highest_NQR_line_MHz": 0.084}, "Mg": {"Vzz_1e21_V_per_m2": 0.11, "asymmetry": 0.32, "Vzz_axis": "at right angles to c", "isotope": "25Mg", "quadrupole_coupling_size_MHz": 0.517, "highest_NQR_line_MHz": 0.152}, "Sn1": {"Vzz_1e21_V_per_m2": 2.71, "asymmetry": 0.0}, "Sn2": {"Vzz_1e21_V_per_m2": 14.8, "asymmetry": 0.0}}}, "ground_state": {"method": "r²SCAN", "program": "dft", "energy_above_hull_meV_per_atom": 47, "magnetic_order": "none"}, "notes_on_the_results": {"notes": ["At Ca, Sn1 and Sn2, a coarser mesh of k-points may change the gradient by up to a quarter, or by 0.04 × 10²¹ V/m² where it is small."]}, "run_times": {"this_property": ["r²SCAN single point with electric field gradients (8 atoms, 1,728 k-points): 9 s on 16 vCPUs (AMD EPYC).", "r²SCAN single point with electric field gradients (8 atoms, 968 k-points): 22 s on 4 vCPUs (AMD EPYC).", "Together these used 3.9 vCPU-minutes."]}}